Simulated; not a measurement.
{"formula": "BiScO3", "space_group": "C2/c", "property": "pair of antisites", "of": {"defect": "Bi and Sc on each other's sites", "charge": 0}, "method": {"name": "r²SCAN supercell, relaxed in a fixed cell", "program": "dft", "known_error": "It wasn't checked against measurement; in seven tests a larger cell changed it by up to 0.34 eV, and may change it by more where the two atoms aren't neighbours or leave their sites."}, "notes": ["Two nearby atoms of unlike elements, from among Bi and Sc, were exchanged in a supercell of 80 atoms that repeats every 11.5 Å, and all atoms were relaxed in the fixed cell.", "Only the neutral defect was calculated, though in a crystal with a gap a charged one may cost less.", "An element's sites are numbered in the order in which the structure lists them.", "The values leave out spin–orbit coupling.", "The remaining notes are on the crystal's structure and ground state.", "With spin–orbit coupling a gap in r²SCAN is usually too narrow, so it needn't be nearer the real one than the gap without."], "structure": {"cell": {"a": 9.889, "b": 5.834, "c": 10.063, "beta": 108.47}, "sites": [["Bi", "8f", 0.1354, 0.1826, 0.6337], ["Sc", "4c", 0.25, 0.25, 0], ["Sc", "4e", 0, 0.2479, 0.25], ["O", "8f", 0.0809, 0.182, 0.082], ["O", "8f", 0.1474, 0.0317, 0.8344], ["O", "8f", 0.1602, 0.4642, 0.3673]], "relaxed_in": "r²SCAN", "starting_structure": "a calculated one from the Materials Project"}, "values": {"energy_to_exchange_two_nearby_atoms_eV": 1.9}, "ground_state": {"method": "r²SCAN", "program": "dft", "energy_above_hull_meV_per_atom": 25, "magnetic_order": "none"}, "notes_on_the_results": {"notes": ["The cheapest pair is Bi–Sc2 (3.68 Å), whose exchange takes 1.90 eV.", "The mean distance to the atoms that were nearest to each site goes from 2.19 to 2.09 Å with Sc on Bi's site (3 O, which end at 2.04 to 2.19 Å) and from 2.12 to 2.31 Å with Bi on Sc2's site (6 O, which end at 2.26 to 2.42 Å). The distances that shorten by 0.4 Å or more, to under 3.6 Å, are 1 O–Sc from 2.90 to 2.34 Å, 1 O–Sc from 3.22 to 2.57 Å, 2 Bi–O from 3.22 to 2.72 Å, 1 O–O from 3.03 to 2.52 Å, 2 O–O from 3.68 to 3.07 Å and 2 O–O from 4.19 to 3.44 Å. One O atom moves by 0.6 Å.", "The crystal's gap in r²SCAN is 3.23 eV, and the swap leaves 2.0 electrons in it, about 0.5 eV above the valence band.", "A learned potential (PET-OMat) gave DFT its first guesses, and found no other low minimum by pushing the atoms around this pair, leaving aside any in which it goes back. Also relaxed: another Bi–Sc2 (3.68 Å), at the same energy; Bi–Sc2 (3.44 Å), 0.03 eV higher; another Bi–Sc2 (3.44 Å), 0.03 eV higher; Bi–Sc2 (3.23 Å), 0.10 eV higher; another Bi–Sc2 (3.23 Å), 0.10 eV higher; Bi–Sc1 (3.52 Å), 0.17 eV higher; another Bi–Sc1 (3.52 Å), 0.17 eV higher; Bi–Sc1 (3.64 Å), 0.35 eV higher; another Bi–Sc1 (3.64 Å), 0.35 eV higher; Bi–Sc1 (3.23 Å) from its first guess, 0.42 eV higher; another Bi–Sc1 (3.23 Å), 0.42 eV higher; Bi–Sc1 (3.23 Å) from a pushed guess, 0.62 eV higher.", "The remaining notes are on the crystal's structure and ground state.", "The crystal's relaxation began in space group Cc with 20 atoms in the primitive cell, and ended within 0.03 Å of the higher symmetry of space group C2/c.", "Without spin–orbit coupling, a wide gap in r²SCAN of an oxide of Bi is typically within about 10% of the measured edge of absorption."]}, "run_times": {"this_property": ["The learned potential PET-OMat, relaxations of a supercell with an antisite pair (80 atoms, 12 defect positions): 3.2 min on 16 vCPUs (AMD EPYC).", "r²SCAN relaxation in a fixed cell, 16 runs (80 atoms, 9 k-points): from 53 s (6 steps) to 83 s (8 steps) on 16 vCPUs (AMD EPYC), summing to 18 min.", "r²SCAN single point, 36 runs (80 atoms): from 41 s (16 k-points) to 2.4 min (9 k-points, spin-polarised) on 16 vCPUs, summing to 38 min.", "r²SCAN single point, 2 runs (20 atoms): 16 s (36 k-points) and 23 s (64 k-points) on 4 vCPUs (AMD EPYC).", "Together these used 16 vCPU-hours.", "Its runs, timed or not, include those on the perfect crystal."]}}